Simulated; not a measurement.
{"material": "amorphous SiO₂/largely crystalline HfO₂ with an oxide layer of 50% Ca and 50% Pr", "family": "dipole layers between amorphous silica and largely crystalline hafnia", "design": {"dopant": "Pr", "codopant": "Ca", "share": 50}, "added_cations_1e14_per_cm2": {"Ca": 3.63, "Pr": 3.63}, "method": "Learned potentials made this structure. NEP89 quenched the two films, and PET-MAD relaxed them, and then, with every mass set to 25 u, melted the middle of the stack at 5000 K, held it at 3200 K for 4.5 ps, cooled it to 1400 K in 9 ps and then to 100 K, and relaxed it. r²SCAN in our DFT code at 500 eV (PAW, Γ point, dipole correction) then relaxed it for up to 12 steps, towards 0.12 eV/Å. Atoms tagged 0 stayed where the potentials put them, and those tagged 2 moved as one body. The undoped stacks' and crystalline oxides' values were calculated beforehand in our DFT code, with the same PAW files. A threshold shift is the vacuum step of a blank, which is the same stack with a layer of HfO₂, less this stack's. The learned potential is poor for open 4f shells, so it melted La in place of Pr, and only the DFT relaxation tells the two apart. There Pr is trivalent, with its 4f electrons held in the core, so their levels are left out of the gap.", "check_against_measurements": "This method missed its check: for six elements, differences between mean shifts were 0.32 V off, where 0.25 was allowed and predicting no change gives 0.44. That supports a large change's direction, and not its size. The other quantities are unchecked. No measured shift was compared for Ca. No measured shift was compared for Pr.", "limits": "There is no silicon channel, gate metal or fixed charge, and the layer was put at the interface by hand. The potentials have no explicit long-range electrostatics. PET-MAD's energies favour large dipoles more than r²SCAN's do, so it probably exaggerates differences between layers. The slab's free faces can set its gap. The melt's height is fixed by an assumed volume for each oxide, which the added thickness mostly repeats.", "note": "This is one small glass. Its step scatters from glass to glass by 0.6 to 1.2 V, depending on the layer, so only the mean of many is a prediction. A state's shares are as our DFT code divides it among the atoms, and another division would give other shares.", "caution": "Some of these results are doubtful; see the notes after them.", "zero_of_the_shifts": "The blank only adds HfO₂ to HfO₂, which should shift nothing, yet its vacuum step lies 0.26 ± 0.05 V from that of the stack with no layer, for an unknown cause. So the zero of these shifts is unsure by about that much, and those from the blank were mostly more negative than the measured ones.", "threshold_shift_of_all_cells_V": {"mean": -0.807, "standard_error": 0.086, "cells": 125, "mean_from_the_stack_with_no_layer": -0.549}, "r2SCAN": {"vacuum_step_hafnia_less_silica_eV": -0.898, "slab_gap_eV": 4.075, "highest_filled_state_shares": {"O": 0.95, "Si": 0.0, "Hf": 0.05, "Ca": 0.0, "Pr": 0.0}, "lowest_empty_state_shares": {"O": 0.53, "Si": 0.02, "Hf": 0.24, "Ca": 0.09, "Pr": 0.11}, "threshold_shift_V": -0.673, "largest_force_left_eV_per_angstrom": 0.102, "dopants": {"Ca": {"effective_coordination_number": 4.74, "oxygen_bond_angstrom": 2.345, "share_of_its_oxygens_on_Si": 0.56, "share_of_its_oxygens_on_Hf": 0.56}, "Pr": {"effective_coordination_number": 6.15, "oxygen_bond_angstrom": 2.429, "share_of_its_oxygens_on_Si": 0.32, "share_of_its_oxygens_on_Hf": 0.72}}, "Si_O_Si_bridges": 42, "oxygens_on_one_Si": 12, "O_O_bonds": 0}, "structure_from_the_learned_potentials": {"cell_angstrom": [10.5, 10.5, 29.0], "elements": "O Si Si O O Si Si O O Si O O O O O O Si Si O O O O O Si O O O O O Si O O Si Si Si O O O O O Si O Si O O Si O Si O O O O O O Si Si Si O Si O Si O O O O O Si Si Si O O O O O O O Hf O O Hf Hf O Hf O Hf O O Hf O O O Hf O O Hf O Hf O O Hf O O O O Hf O O O Hf Hf O O O Hf O Hf O Hf O O O Hf O Hf O Hf O O O Hf O O Hf O O Hf O Hf O O O Hf O O O O O Ca O Ca O O Ca O Ca O Pr Pr Pr Pr O O", "tags": "011101101001001000001100111100000101100011010011010001100011010011011000122121121211212112122221111211222212211222212111211221121211122122112122111111111111111111", "positions_angstrom": [[3.617, 1.126, 7.501], [1.3, 1.202, 10.884], [6.987, 1.728, 11.178], [6.145, 2.814, 10.288], [2.63, 7.328, 5.674], [7.97, 6.823, 12.921], [5.042, 6.112, 12.717], [6.095, 4.151, 5.911], [8.561, 8.133, 13.687], [1.507, 3.139, 6.297], [9.418, 0.23, 6.128], [2.154, 8.228, 10.18], [2.141, 4.634, 6.058], [0.182, 6.115, 6.12], [7.996, 2.132, 12.362], [10.441, 2.784, 5.965], [6.279, 2.517, 6.102], [1.749, 6.162, 6.45], [7.219, 9.412, 6.98], [8.988, 1.961, 8.051], [3.184, 4.241, 15.598], [1.638, 6.953, 15.089], [2.459, 2.173, 5.4], [8.832, 9.543, 7.081], [4.855, 4.558, 12.911], [4.604, 8.985, 11.063], [10.176, 7.946, 10.726], [8.683, 5.453, 13.513], [9.32, 8.074, 6.685], [2.61, 7.685, 8.77], [4.846, 8.746, 6.441], [6.202, 2.205, 7.7], [6.778, 5.261, 6.902], [1.047, 8.515, 11.279], [9.443, 6.507, 7.056], [10.445, 1.422, 10.051], [7.846, 0.806, 10.145], [1.699, 2.822, 7.892], [9.465, 6.393, 8.688], [7.808, 2.2, 5.65], [2.13, 6.62, 13.583], [3.776, 6.931, 13.405], [3.26, 8.761, 6.218], [10.162, 5.186, 10.878], [5.09, 1.649, 5.385], [9.194, 1.832, 6.426], [2.62, 1.564, 9.965], [4.808, 10.005, 12.339], [9.324, 9.931, 8.579], [8.091, 6.762, 11.297], [3.969, 6.852, 9.084], [2.619, 8.9, 7.695], [6.53, 4.688, 8.402], [3.544, 0.322, 12.876], [8.361, 4.712, 14.971], [3.077, 2.262, 8.528], [6.088, 8.315, 7.347], [6.265, 6.781, 6.857], [9.479, 6.486, 10.344], [1.264, 2.074, 12.236], [3.602, 1.123, 5.87], [6.916, 4.059, 15.031], [8.343, 5.433, 6.557], [1.749, 6.509, 8.058], [1.086, 10.147, 11.476], [1.45, 7.945, 12.748], [5.746, 3.326, 8.779], [9.162, 0.898, 9.236], [4.999, 7.691, 10.109], [5.972, 8.356, 8.98], [3.092, 10.142, 5.367], [4.138, 3.494, 8.628], [3.789, 7.547, 18.545], [0.323, 7.984, 21.609], [0.371, 9.735, 23.564], [1.689, 9.759, 19.796], [1.737, 9.733, 22.089], [9.595, 2.599, 19.592], [6.774, 2.626, 20.016], [6.986, 2.726, 22.108], [0.376, 4.353, 19.449], [5.575, 0.981, 21.619], [7.868, 3.056, 18.504], [3.356, 0.879, 17.435], [9.578, 4.478, 23.2], [9.527, 3.55, 14.982], [8.43, 9.731, 23.629], [2.98, 9.339, 18.114], [1.041, 6.261, 19.833], [8.097, 4.476, 21.821], [5.338, 6.527, 11.172], [6.986, 6.228, 22.107], [3.173, 9.731, 23.623], [8.432, 6.231, 23.629], [1.737, 2.732, 22.086], [4.977, 6.232, 15.999], [5.492, 8.094, 19.537], [4.82, 2.249, 15.226], [6.682, 4.485, 17.646], [6.989, 9.728, 22.103], [1.631, 2.015, 15.147], [4.104, 9.192, 16.21], [5.616, 2.727, 23.58], [5.57, 4.476, 21.621], [1.736, 6.233, 22.089], [2.852, 7.984, 21.805], [1.323, 4.304, 17.677], [8.1, 7.978, 21.816], [9.576, 7.98, 23.199], [7.699, 6.244, 18.033], [4.433, 9.889, 19.353], [5.572, 7.972, 21.62], [8.431, 2.726, 23.633], [9.578, 0.98, 23.198], [5.617, 6.225, 23.58], [5.556, 8.07, 15.474], [0.32, 4.482, 21.608], [5.072, 0.665, 16.298], [9.196, 7.669, 18.106], [6.393, 6.728, 13.504], [0.373, 2.733, 23.565], [2.477, 2.823, 16.918], [6.9, 9.511, 19.954], [4.319, 4.481, 23.201], [5.615, 9.729, 23.57], [5.236, 4.202, 16.14], [4.188, 3.44, 17.809], [2.854, 0.981, 21.803], [9.874, 0.2, 14.833], [4.319, 7.98, 23.201], [9.026, 4.84, 18.739], [0.803, 1.514, 17.555], [0.372, 1.082, 19.492], [2.85, 4.485, 21.805], [0.372, 6.231, 23.566], [0.238, 8.141, 19.348], [0.325, 0.986, 21.607], [4.32, 0.98, 23.2], [6.806, 6.506, 19.828], [1.712, 2.695, 19.95], [8.103, 0.979, 21.813], [10.172, 1.847, 15.872], [3.174, 2.732, 23.616], [3.174, 6.234, 23.62], [1.275, 8.244, 17.615], [6.705, 9.938, 15.745], [8.559, 5.922, 16.061], [2.678, 6.165, 16.989], [8.628, 1.736, 17.155], [10.086, 3.795, 12.456], [5.982, 0.62, 11.905], [1.764, 5.144, 13.073], [10.128, 7.578, 15.809], [9.706, 9.966, 19.348], [1.557, 0.062, 13.763], [6.14, 1.315, 17.786], [7.856, 9.982, 17.992], [4.599, 1.791, 19.584], [3.164, 3.162, 13.428], [7.784, 10.407, 13.651], [6.459, 7.926, 17.496], [5.563, 9.253, 13.595]]}, "structure_after_r2SCAN": {"cell_angstrom": [10.5, 10.5, 29.0], "elements": "O Si Si O O Si Si O O Si O O O O O O Si Si O O O O O Si O O O O O Si O O Si Si Si O O O O O Si O Si O O Si O Si O O O O O O Si Si Si O Si O Si O O O O O Si Si Si O O O O O O O Hf O O Hf Hf O Hf O Hf O O Hf O O O Hf O O Hf O Hf O O Hf O O O O Hf O O O Hf Hf O O O Hf O Hf O Hf O O O Hf O Hf O Hf O O O Hf O O Hf O O Hf O Hf O O O Hf O O O O O Ca O Ca O O Ca O Ca O Pr Pr Pr Pr O O", "tags": "011101101001001000001100111100000101100011010011010001100011010011011000122121121211212112122221111211222212211222212111211221121211122122112122111111111111111111", "positions_angstrom": [[3.617, 1.126, 7.501], [1.349, 1.185, 10.872], [7.04, 1.76, 11.148], [6.166, 2.838, 10.284], [2.63, 7.328, 5.674], [8.098, 6.83, 12.797], [5.176, 6.096, 12.66], [6.095, 4.151, 5.911], [8.721, 8.137, 13.521], [1.507, 3.139, 6.297], [9.418, 0.23, 6.128], [2.162, 8.236, 10.165], [2.141, 4.634, 6.058], [0.182, 6.115, 6.12], [8.065, 2.121, 12.323], [10.441, 2.784, 5.965], [6.279, 2.517, 6.102], [1.749, 6.162, 6.45], [7.219, 9.412, 6.98], [8.988, 1.961, 8.051], [3.387, 4.233, 15.373], [1.791, 6.849, 14.964], [2.459, 2.173, 5.4], [8.832, 9.543, 7.081], [5.071, 4.555, 12.951], [4.61, 8.97, 11.026], [10.162, 8.085, 10.679], [8.837, 5.458, 13.316], [9.32, 8.074, 6.685], [2.61, 7.685, 8.77], [4.846, 8.746, 6.441], [6.202, 2.205, 7.7], [6.778, 5.261, 6.902], [1.069, 8.527, 11.267], [9.443, 6.507, 7.056], [10.492, 1.382, 10.037], [7.876, 0.825, 10.117], [1.699, 2.822, 7.892], [9.465, 6.393, 8.688], [7.808, 2.2, 5.65], [2.272, 6.559, 13.458], [3.891, 6.934, 13.265], [3.26, 8.761, 6.218], [10.416, 5.391, 10.849], [5.09, 1.649, 5.385], [9.194, 1.832, 6.426], [2.662, 1.53, 9.943], [4.911, 10.007, 12.26], [9.324, 9.931, 8.579], [8.141, 6.757, 11.175], [3.969, 6.852, 9.084], [2.619, 8.9, 7.695], [6.53, 4.688, 8.402], [3.671, 0.341, 12.825], [8.593, 4.722, 14.782], [3.077, 2.262, 8.528], [6.088, 8.315, 7.347], [6.265, 6.781, 6.857], [9.563, 6.575, 10.305], [1.367, 2.104, 12.177], [3.602, 1.123, 5.87], [7.187, 4.001, 14.858], [8.343, 5.433, 6.557], [1.749, 6.509, 8.058], [1.161, 10.15, 11.505], [1.496, 7.88, 12.691], [5.746, 3.326, 8.779], [9.193, 0.897, 9.226], [5.015, 7.673, 10.094], [5.972, 8.356, 8.98], [3.092, 10.142, 5.367], [4.138, 3.494, 8.628], [4.04, 7.603, 18.289], [0.594, 8.058, 21.316], [0.642, 9.809, 23.27], [1.921, 9.82, 19.536], [2.008, 9.807, 21.795], [9.849, 2.676, 19.324], [7.016, 2.695, 19.725], [7.257, 2.8, 21.814], [0.612, 4.425, 19.178], [5.846, 1.055, 21.325], [8.121, 3.132, 18.241], [3.589, 0.917, 17.21], [9.849, 4.551, 22.906], [9.812, 3.621, 14.782], [8.701, 9.805, 23.336], [3.222, 9.387, 17.875], [1.3, 6.336, 19.52], [8.368, 4.55, 21.527], [5.426, 6.492, 11.104], [7.257, 6.301, 21.814], [3.444, 9.805, 23.33], [8.703, 6.304, 23.336], [2.008, 2.806, 21.793], [5.164, 6.256, 15.788], [5.746, 8.163, 19.271], [5.031, 2.26, 14.964], [6.91, 4.549, 17.394], [7.26, 9.802, 21.809], [1.863, 2.0, 14.944], [4.314, 9.236, 15.97], [5.887, 2.8, 23.286], [5.841, 4.55, 21.327], [2.007, 6.307, 21.795], [3.123, 8.057, 21.511], [1.534, 4.339, 17.414], [8.371, 8.052, 21.522], [9.847, 8.053, 22.905], [7.929, 6.291, 17.784], [4.65, 9.933, 19.141], [5.843, 8.046, 21.327], [8.702, 2.8, 23.339], [9.849, 1.054, 22.904], [5.888, 6.299, 23.286], [5.777, 8.083, 15.291], [0.591, 4.556, 21.314], [5.286, 0.693, 16.043], [9.422, 7.748, 17.824], [6.54, 6.745, 13.404], [0.644, 2.806, 23.271], [2.701, 2.853, 16.715], [7.14, 9.584, 19.662], [4.59, 4.554, 22.908], [5.886, 9.803, 23.277], [5.452, 4.234, 15.874], [4.436, 3.48, 17.554], [3.125, 1.055, 21.509], [10.046, 0.194, 14.662], [4.59, 8.054, 22.908], [9.27, 4.917, 18.473], [1.02, 1.547, 17.291], [0.611, 1.142, 19.224], [3.121, 4.559, 21.512], [0.643, 6.304, 23.272], [0.464, 8.222, 19.066], [0.596, 1.06, 21.314], [4.591, 1.053, 22.906], [7.064, 6.569, 19.576], [1.994, 2.748, 19.642], [8.374, 1.053, 21.519], [10.386, 1.874, 15.636], [3.444, 2.806, 23.322], [3.444, 6.308, 23.327], [1.506, 8.346, 17.346], [6.938, 9.994, 15.505], [8.767, 5.967, 15.823], [2.902, 6.177, 16.828], [8.86, 1.776, 16.917], [10.417, 3.941, 12.367], [6.047, 0.628, 11.82], [1.964, 5.084, 12.906], [10.329, 7.639, 15.588], [9.946, 10.045, 19.049], [1.738, -0.015, 13.746], [6.365, 1.302, 17.526], [8.094, 10.032, 17.695], [4.853, 1.809, 19.307], [3.35, 3.084, 13.287], [7.975, 10.394, 13.445], [6.699, 7.984, 17.237], [5.726, 9.234, 13.443]]}, "notes_on_the_results": {"known_limit": "Where our DFT code holds a lanthanide's 4f shell in the core, it uses pslibrary's PAW files with an added f projector. That projector was set by agreement with VASP, so a repeat in VASP isn't wholly independent. "}, "run_times": ["melt and quench of 2 cells with the learned potential PET-MAD, 64 runs (162 atoms): 2,072 to 5,404 s each on 4 vCPUs (AMD EPYC, Intel Xeon).", "r²SCAN relaxation in our DFT code, 126 runs (162 atoms): 146 to 1,388 s each on 16 vCPUs (AMD EPYC, Intel Xeon).", "HSE06 single point in our DFT code, 4 runs (162 atoms): 453 to 1,267 s each on 16 vCPUs (AMD EPYC, Intel Xeon)."]}